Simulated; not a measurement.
{"formula": "SnNb2O6", "space_group": "C2/c", "property": "point defect", "of": {"defect": "Cl on O's site", "site": ["O", "8f", 0.0729, 0.0804, 0.5931]}, "method": {"name": "r²SCAN supercell at one k-point, searched from several starting structures in PBEsol, relaxed in VASP, given its energies by single points in our DFT code, corrected for its size, and set against HSE06's band edges", "program": "VASP 6.6.1 for the supercells' structures, with our DFT code for their energies, our DFT code for the band edges and the permittivity, and pydefect 0.10.1 for the correction", "known_error": "Twenty donors' levels were 0.15 eV from measured ones on average, but the seven deeper than 0.1 eV were 0.4 off and the worst 1.4; formation energies were 0.5 eV off for Schottky and Frenkel pairs, nearly all in halides, and a like calculation of neutral oxygen vacancies was 0.8 eV off. All those tests but the oxygen vacancies' had VASP's energies for the supercells, and not our DFT code's. The cells weren't relaxed again in our DFT code, which would usually change the energies only slightly. A capture's relaxation and emission peak are more sensitive to that."}, "notes": ["Only the nearest neighbours are listed, so longer bonds may be left out. In such a compound of Nb, HSE06's gap may be too wide as well as too narrow, and the levels' depths err with it. The edges' error also passes into the formation energies of charged states, and of those with a shallow or localised carrier.", "The remaining notes are on the crystal's structure and ground state.", "The gap in r²SCAN is typically 20 to 30% too narrow, by our tests."], "caution": "Some of these results are doubtful; see the notes after them.", "structure": {"cell": {"a": 17.168, "b": 4.892, "c": 5.586, "beta": 91.4}, "sites": [["Sn", "4e", 0, 0.2273, 0.25], ["Nb", "8f", 0.1699, 0.2407, 0.6749], ["O", "8f", 0.0729, 0.0804, 0.5931], ["O", "8f", 0.1435, 0.4605, 0.9267], ["O", "8f", 0.2192, 0.0607, 0.3508]], "relaxed_in": "r²SCAN", "starting_structure": "a measured one from the Crystallography Open Database"}, "values": {"host_band_gap_eV": 2.5, "stable_charges": [1, 0], "further_charges_may_be_stable": true, "transition_levels": [{"charges": "+1/0", "above_valence_band_eV": 2.14, "below_conduction_band_eV": 0.36, "kind": "electron localised at the defect"}], "formation_energy_with_fermi_level_at_valence_band_top_eV": {"+1": -0.15, "0": 1.99}, "formation_energy_with_fermi_level_in_mid_gap_eV": 1.1, "growth_for_these_energies": {"favours_the_defect": "most", "chemical_potentials_from_elements_at_0_K_eV": {"Cl": -1.71, "O": -3.06}, "in_equilibrium_with": ["elemental Sn", "solid Nb₂O₅ from the Materials Project", "solid SnCl₂ from the Materials Project"]}, "unpaired_electrons": {"+1": 0, "0": 1}, "capture_of_a_carrier": {"charge_before": 0, "captures": "hole", "zero_phonon_line_eV": 2.14, "relaxation_energy_eV": 0.54, "mean_phonon_energy_meV": 75, "huang_rhys_factor": 7.2, "classical_barrier_to_nonradiative_capture_eV": 1.18, "emission_peak_if_radiative_eV": 1.6, "emission_width_at_300_K_eV": 0.5}}, "ground_state": {"method": "r²SCAN", "program": "our DFT code", "energy_above_hull_meV_per_atom": 0, "magnetic_order": "none"}, "notes_on_the_results": {"notes": ["Charges from +1 to −1 were calculated, in a supercell of 72 atoms whose images lie 10.4 Å apart. There, at one mean-value k-point, away from Γ, VASP relaxed eleven defect structures with PBEsol, and then, with r²SCAN, the best at each charge that the defect held. A relaxation stops, often at its first step in the second functional, once it is predicted to gain under 4 meV more in the first or 8 meV in the second, and that gain is counted. One that runs out of steps may have up to 50 meV left. The size correction (after Kumagai and Oba) uses a static permittivity of 20 to over 200 by axis. Of three sites it is on the one that is lowest at a charge of +1, by 0.26 and 0.66 eV in PBEsol. Its other charges were started only there, and on another site its levels may differ.", "Aligned by the mean electrostatic potential, HSE06's valence-band top lies 0.28 eV below r²SCAN's, and its conduction-band bottom 0.34 eV above r²SCAN's, whose gap is 1.89 eV with the supercell's settings. These values leave out spin–orbit coupling, which hardly changes the ground state's gap. Unless it is said below, a deep level stays put while those edges move, so its depth changes by that edge's shift.", "The formation energies and levels are from single points in our DFT code with r²SCAN, at the same k-point, on the structures that VASP relaxed: the perfect cell's and the defect's at charges of +1 and −1, and also as the trapped electron distorts it. The elements' energies are our DFT code's too, as the chemical potentials are. The structures, the spins, the orbitals that decide which states count and the relaxation that follows a capture are VASP's. So are r²SCAN's own gap and band edges above, and the energy by which the perfect crystal traps a carrier, which therefore compares only roughly with the energies here.", "At the level (+1/0) the electron is localised on a single Nb (one with 1 Cl and 5 O neighbours). Its energy is taken from the orbital that it fills, in the distorted cell with that orbital empty, since r²SCAN would spread it out, and moves with the conduction-band bottom from r²SCAN to HSE06. It isn't clear whether one of its orbitals shifts with a band edge from r²SCAN to HSE06, which leaves its acceptor level (between 2.08 and 2.50 eV above the valence-band top) unsettled.", "At a charge of +1, it has 1 Nb at 2.40 Å, 2 Sn at 2.67 Å and 1 O at 2.74 Å, where O had 1 Nb at 1.89 Å, 2 Sn at 2.16 to 2.37 Å and 1 O at 2.80 Å, and one Sn atom has moved 0.8 Å away from the defect's site. At a charge of 0 the defect has the localised electron. 60% of its orbital is on one Nb, with 7% on another Nb nearby. The first Nb's 5 bonds to O, of 1.83 to 2.25 Å, lengthen by between 0.00 and 0.10 Å, and its bond to Cl, of 2.40 Å, shortens by 0.02 Å.", "At a charge of 0 the defect can capture a hole from the valence-band top, which frees 2.14 eV. The atoms then move, by 1.6 amu^½ Å in mass-weighted distance, and give 0.54 eV to phonons, so the emission peaks at 1.60 eV. Of that relaxation, 0.26 eV is the correction for the cell's size, mostly for the ions' polarisation beyond it. The motion and its forces are only those within the cell. By the forces that set off that motion, the phonons' mean energy is 75 meV, and so the Huang–Rhys factor is 7.2. That makes the band 0.48 eV wide at half its height in the cold, and 0.50 eV at 300 K. The two states' parabolas cross 1.2 eV up, which is the classical barrier to capture without light. Any error in HSE06's gap passes into these energies. Stiff modes rule the phonons' mean energy, so the Huang–Rhys factor is a lower bound. The hole is taken from its band's edge, though by this method it first traps itself in this crystal, by perhaps 0.26 eV, which would lower the zero-phonon line by as much. In our tests in GaN, this method's emission peaks were 0.15 to 0.9 eV too low.", "These further numbers aren't settled. A state at a charge of −1 isn't counted, since this method can't put a further, loosely held electron on the same footing as the trapped first one. If it is counted, then by r²SCAN's own states, at +1 and −1, without the trapped one, (+1/−1) lies 0.09 eV below the conduction-band bottom. A carrier in a wide orbital is counted from its band edge there, and moves with it from r²SCAN to HSE06. The energy of so spread an electron depends on the cell. At its one k-point, the perfect crystal's lowest empty level lies 0.01 eV above the conduction-band bottom.", "By this method an electron also traps itself in the perfect crystal, by perhaps 0.18 eV, so no more than the rest of its depth binds it to the defect.", "Cl₂ and O₂ are taken as no richer than at 1000 K and 1 bar, and all else is at 0 K. With the Fermi level less than 0.15 eV above the valence-band top its energy is below zero, so it would form until it had pushed the Fermi level back."]}, "run_times": {"this_property": ["Our DFT code, r²SCAN single point, 5 runs: from 10 s (18 atoms, 36 k-points) to 53 s (72 atoms, 1 k-point) on 4 vCPUs (Intel Xeon), summing to 2.8 min.", "Our DFT code, HSE06 single point with band energies (18 atoms, 36 k-points, bands at 3 k-points): 58 s on 16 vCPUs (AMD EPYC).", "Our DFT code, r²SCAN single point with band energies, 2 runs (18 atoms, 100 k-points): 18 s (bands at 4 k-points) and 35 s (bands at 14 k-points) on 4 vCPUs.", "Our DFT code, r²SCAN DFPT Γ-point phonons, permittivity and Born charges with their ground state (18 atoms, 72 k-points, 72-point k-mesh for the density and further k-points of its own for the field's response): 53 s on 16 vCPUs (Intel Xeon).", "Our DFT code, r²SCAN DFPT Γ-point phonons with their ground state (18 atoms, 270 k-points): 3.0 min on 16 vCPUs (Intel Xeon).", "pydefect, finite-size charge corrections, 14 runs: 2 to 4 s each on 4 vCPUs, summing to 35 s.", "Its runs, timed or not, include those on the perfect crystal, and any on an element, but not those behind its hull of competing phases."]}}